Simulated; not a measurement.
{"formula": "Mo2AlC", "space_group": "P6_3/mmc", "property": "relaxed structure and formation energy", "method": {"name": "r²SCAN", "program": "dft", "known_error": "On alloys and other crystals with few anions or none in our tests, it missed measured formation enthalpies by 0.05 eV per atom and volumes by 1.5% on average. Its competing phases and elements may have used one too. Put on one zero, their energies agreed within 0.13 meV per atom in nine of ten, but about one magnetic run in fifty ended in another state."}, "notes": ["A learned potential took the relaxation's first steps, and DFT finished it. No distortion of lower symmetry was looked for, except any that an order of spins or orbitals brings, so the crystal may be unstable against one.", "The hull is built from a list of measured and predicted phases of these elements, in the same method. Most of those were relaxed by a learned potential and then loosely by DFT, which in a few left the potential's cell as it was.", "In our tests the cohesive energies of 22 transition metals missed by 0.4 eV per atom on average, and a compound carries its elements' errors in proportion.", "The states at the Fermi level are averaged over about 0.1 eV.", "The formation energy is relative to bcc Mo, fcc Al and graphite.", "Our list of phases has no other structure of this formula, so none was compared."], "values": {"formation_energy_eV_per_atom": -0.173, "energy_above_hull_meV_per_atom": 65, "cohesive_energy_eV_per_atom": 5.79, "band_gap_eV": 0.0, "states_at_fermi_level_per_eV_per_atom": 0.43, "unenhanced_sommerfeld_coefficient_mJ_per_K2_per_mol_of_atoms": 1.01, "density_g_per_cm3": 7.26, "volume_Å3_per_atom": 13.21, "magnetic_order": "none", "dimensions_of_bonding": 3, "is_polar": false, "nearest_neighbours_Å": {"Mo–C": 2.11, "Mo–Al": 2.77}, "neighbours": {"Mo": "3 C at 2.11 Å, 3 Al at 2.77 Å and 9 Mo (3 at 2.96 and 6 at 3.01 Å)", "Al": "6 Mo at 2.77 Å and 6 Al at 3.01 Å [anticuboctahedron]", "C": "6 Mo at 2.11 Å [CMo₆ octahedron]"}, "lowest_mixture_of_other_formulas": [{"formula": "MoC", "space_group": "P-6m2", "share_of_atoms": 0.5, "formation_energy_eV_per_atom": -0.159, "structure_is_from": "the Materials Project"}, {"formula": "Mo3Al8", "space_group": "C2/m", "share_of_atoms": 0.262, "formation_energy_eV_per_atom": -0.372, "structure_is_from": "the Materials Project"}, {"formula": "Mo3Al", "space_group": "Pm-3n", "share_of_atoms": 0.238, "formation_energy_eV_per_atom": -0.257, "structure_is_from": "the Materials Project"}], "energy_above_that_mixture_meV_per_atom": 65}, "structure": {"cell": {"a": 3.011, "c": 13.454}, "sites": [["Mo", "4f", "1/3", "2/3", 0.5893], ["Al", "2c", "1/3", "2/3", 0.25], ["C", "2a", 0, 0, 0]], "relaxed_in": "r²SCAN", "before_relaxation": {"source": "a calculated one, made by putting other elements into a structure from the Materials Project or the Crystallography Open Database and relaxing it with the learned potential PET-OMat", "space_group": "P6_3/mmc", "cell": {"a": 3.031, "c": 13.455}, "sites": [["Mo", "4f", "1/3", "2/3", 0.5882], ["Al", "2c", "1/3", "2/3", 0.25], ["C", "2a", 0, 0, 0]]}}, "notes_on_the_results": {"notes": ["Through its 3 C, Mo shares edges with 3 Mo, and corners with 9 Mo (Mo–C–Mo 91 to 180°). That count leaves out Al.", "The relaxed crystal is itself among the listed phases, one built by analogy with a form of Mo₂GaC.", "No lower state came from starting with parallel spins."]}, "run_times": {"relaxation_and_ground_state": ["r²SCAN single point, 5 runs (8 atoms): from 4 s (128 k-points, spin-polarised) to 13 s (432 k-points, spin-polarised, light settings) on 4 vCPUs, summing to 37 s.", "r²SCAN relaxation (8 atoms, 432 k-points, 6 steps): 6 s on 4 vCPUs (AMD EPYC 9R45).", "r²SCAN single point with band energies (8 atoms, 507 k-points, bands at 174 k-points): 22 s on 4 vCPUs (Intel Xeon Platinum 8175M).", "Together these used 4.3 vCPU-minutes."]}}